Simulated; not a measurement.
{"formula": "BaAg2O2", "space_group": "I4_1/amd", "property": "quasiparticle band gap", "method": {"name": "G₀W₀ from r²SCAN with the DFT code's correction for the incomplete basis, without phonons or spin–orbit coupling, but for the values that name the coupling", "program": "The DFT code, with the basis correction from", "known_error": "In our tests on 29 compounds of Ag, G₀W₀ from r²SCAN with the basis correction and the self-energy's diagonal alone missed 16 measured band gaps by 0.2 eV on average (by 7% in the median) and by 0.4 at worst, and was too wide in 4 and too narrow in 12. It lay from 0.27 eV below to 0.70 eV above the 13 measured optical gaps, which excitons can lower, and differed from them by 9% in the median. Spin–orbit coupling was included in those tests."}, "notes": ["For the gap with spin–orbit coupling, each band edge is moved as the coupling moves it in r²SCAN.", "Excitons absorb light below this gap: by some tens of meV in a covalent semiconductor, by up to several tenths of an eV in an oxide, and by 1 to 4 eV where molecular ions or separate groups, such as NO₂⁻ or VO₄³⁻, hold them."], "values": {"band_gap_eV": 3.34, "gap_type": "direct", "valence_top_at": "Γ", "conduction_bottom_at": "Γ", "least_direct_gap_eV": 3.34, "numerical_error_eV": 0.25, "quasiparticle_weight_at_valence_top": 0.74, "quasiparticle_weight_at_conduction_bottom": 0.77, "gap_between_the_same_states_in_r²SCAN_eV": 2.17, "gap_between_the_same_states_with_bare_exchange_eV": 9.9, "band_gap_with_spin_orbit_eV": 3.26, "least_direct_gap_with_spin_orbit_eV": 3.26}, "structure": {"origin_choice": 2, "cell": {"a": 5.856, "c": 10.813}, "sites": [["Ag", "8c", 0, 0, 0], ["Ba", "4b", 0, 0.25, 0.375], ["O", "8e", 0, 0.25, 0.1363]], "relaxed_in": "r²SCAN", "starting_structure": "a calculated one from the Materials Project"}, "ground_state": {"method": "r²SCAN", "program": "dft", "energy_above_hull_meV_per_atom": 17, "band_gap_eV": 2.17, "magnetic_order": "none"}, "notes_on_the_results": {"notes": ["On 32 k-points, with the screening and the empty bands cut off at 100 eV, G₀W₀'s gap is an unconverged 3.19 eV between the final edge states. Extrapolating the mesh, from 16 and 32 points, changes that by −0.01 eV. The DFT code's own correction for the incomplete basis, taken from two further runs on that finer mesh, one without it and one with it and with the program's own choice of bands and screening cutoff, changes it by +0.15 eV. The numerical error is about ±0.25 eV, mostly from the basis. The basis's share of that error isn't measured for this crystal, but is taken as 40% of the correction, and at least 0.25 eV.", "The compact d levels of Ag converge very slowly with the basis in GW, so where they form a band edge, the gap rests on the DFT code's correction for that basis, and may be off by a few tenths of an eV.", "As is usual, this G₀W₀ takes only the self-energy's diagonal, and linearises the quasiparticle equation. The weights Z are from the runs without the basis correction.", "The DFT code gives the quasiparticle levels and their correction for the basis, and our own scripts extrapolate them in k-points and interpolate them onto a denser mesh of k-points."]}, "run_times": {"this_property": ["G₀W₀@r²SCAN quasiparticle energies with their ground state, 2 runs (10 atoms, 481 bands, 100 eV screening cutoff): 17 s (16 k-points) and 42 s (32 k-points) on 4 vCPUs (Intel Xeon).", "r²SCAN single point with band energies (10 atoms, 75 k-points, bands at 5 k-points): 8 s on 4 vCPUs (Intel Xeon).", "G₀W₀@r²SCAN quasiparticle energies without the basis correction, with their ground state (10 atoms, 32 k-points, 481 bands, 100 eV screening cutoff): 46 s on 4 vCPUs (Intel Xeon).", "G₀W₀@r²SCAN quasiparticle energies with the basis correction, with their ground state (10 atoms, 32 k-points, 320 bands, 101 eV screening cutoff): 43 s on 4 vCPUs (Intel Xeon).", "r²SCAN+SOC single point with band energies (10 atoms, 75 k-points, with a search for the band edges over many further k-points): 14 s on 16 vCPUs (Intel Xeon).", "Together these used 14 vCPU-minutes."]}}